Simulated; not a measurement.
{"formula": "Ge2TeSe", "space_group": "R-3m", "property": "quasiparticle band gap", "method": {"name": "G₀W₀ from HSE06, without phonons or spin–orbit coupling, but for the values that name the coupling", "program": "dft", "known_error": "In our tests on six crystals whose gaps in r²SCAN are too narrow to start from, G₀W₀ from HSE06 without spin–orbit coupling was 0.1 to 0.5 eV wider than the measured gap."}, "notes": ["For the gap with spin–orbit coupling, each band edge is moved as the coupling moves it in r²SCAN.", "The DFT code gives the quasiparticle levels, and our own scripts extrapolate them in plane waves and k-points and interpolate them onto a denser mesh of k-points.", "Coordinates of k are in the reciprocal axes of the conventional cell.", "The remaining notes are on the crystal's structure and ground state.", "The ground state's two gaps alone don't show whether spin–orbit coupling has inverted the bands."], "caution": "Some of these results are doubtful; see the notes after them.", "structure": {"cell": {"a": 4.108, "c": 20.02}, "sites": [["Ge", "6c", 0, 0, 0.2447], ["Te", "3a", 0, 0, 0], ["Se", "3b", 0, 0, 0.5]], "relaxed_in": "r²SCAN", "starting_structure": "a calculated one from the Materials Project"}, "values": {"band_gap_eV": 0.56, "gap_type": "indirect, but nearly direct", "valence_top_at": "Γ", "conduction_bottom_at": "zone-boundary point k = (0, 0.5, 1)", "least_direct_gap_eV": 0.58, "least_direct_gap_at": "zone-boundary point k = (0, 0.5, 1)", "numerical_error_eV": 0.06, "quasiparticle_weight_at_valence_top": 0.78, "quasiparticle_weight_at_conduction_bottom": 0.78, "gap_between_the_same_states_in_HSE06_eV": 0.56, "gap_between_the_same_states_with_bare_exchange_eV": 3.9, "band_gap_with_spin_orbit_eV": 0.44, "least_direct_gap_with_spin_orbit_eV": 0.46}, "ground_state": {"method": "r²SCAN", "program": "dft", "energy_above_hull_meV_per_atom": 97, "band_gap_eV": 0.28, "band_gap_with_spin_orbit_eV": 0.15, "magnetic_order": "none"}, "notes_on_the_results": {"notes": ["Other k-points, in another valley or along a flat band, lie so near an edge in energy that whether the gap is direct is too close to tell. Taken at face value, the valence band is 0.02 eV lower at the zone-boundary point k = (0, 0.5, 1) than at Γ, and the conduction band is 0.03 eV higher at Γ than at the zone-boundary point k = (0, 0.5, 1).", "In r²SCAN the valence-band top is at the zone-boundary point k = (0, 0.5, 1), where G₀W₀'s band is too near its own top to tell which is higher.", "In r²SCAN the conduction-band bottom is at Γ, where G₀W₀'s band is too near its own bottom to tell which is lower.", "On 108 k-points, with the screening and the empty bands cut off at 100 eV, G₀W₀'s gap is an unconverged 0.43 eV. Extrapolating the mesh, from 49 and 108 points, changes that by −0.03 eV. Extrapolating the basis, by runs with harder PAW files and cutoffs of up to 400 eV on a coarser mesh, and by a remainder that is fitted to higher cutoffs in small cells, changes it by +0.16 eV. The numerical error is about ±0.06 eV, mostly from the basis.", "With the coupling, r²SCAN's least direct gap is 0.18 eV. Its bands are taken not to be inverted, since the states on the gap's two sides don't exchange their weights on the elements."]}, "run_times": {"this_property": ["G₀W₀@HSE06 quasiparticle energies with their ground state, 2 runs (4 atoms, 251 bands, 100 eV screening cutoff): 10 s (4 k-points) and 24 s (49 k-points) on 4 vCPUs (AMD EPYC).", "G₀W₀@HSE06 quasiparticle energies with their ground state, 4 runs (4 atoms): from 8 s (4 k-points, 499 bands, 165 eV screening cutoff) to 21 s (4 k-points, 1,802 bands, 400 eV screening cutoff) on 16 vCPUs (AMD EPYC), summing to 58 s.", "r²SCAN single point with band energies, 2 runs (4 atoms): 7 s (256 k-points, bands at 21 k-points) and 7 s (196 k-points, bands at 7 k-points) on 4 vCPUs (AMD EPYC).", "r²SCAN+SOC single point with band energies (4 atoms, 196 k-points, with a search for the band edges over many further k-points): 8 s on 16 vCPUs (AMD EPYC).", "r²SCAN+SOC single point with band energies (4 atoms, 196 k-points, bands at 7 k-points): 14 s on 4 vCPUs (AMD EPYC).", "Together these used 22 vCPU-minutes."]}}